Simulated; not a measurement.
{"formula": "Ga3AlP4", "space_group": "P-43m", "property": "electric field gradients and quadrupole couplings", "method": {"name": "r²SCAN", "program": "dft", "known_error": "In our tests on 74 crystals, 83 quadrupole couplings of various elements lay typically 10% from the measured ones, and within 25% four times in five, though small ones can be far off."}, "notes": ["The gradients are for atoms at rest. Vzz is the tensor's principal value of largest size. A coupling is the size of eQVzz/h, for the isotope's tabulated quadrupole moment Q (Stone, IAEA, INDC(NDS)-0833, 2021).", "The remaining notes are on the crystal's structure and ground state.", "The gap in r²SCAN is typically 20 to 30% too narrow, by our tests."], "structure": {"cell": {"a": 5.46}, "sites": [["Ga", "3c", 0, 0.5, 0.5], ["Al", "1a", 0, 0, 0], ["P", "4e", 0.25, 0.25, 0.25]], "relaxed_in": "r²SCAN", "starting_structure": "an ordered model of a disordered alloy, made by putting other elements into a structure from the Materials Project or the Crystallography Open Database and relaxing it with the learned potential PET-OMat"}, "values": {"sites": {"Ga": {"Vzz_1e21_V_per_m2": -0.015, "asymmetry": 0.0, "Vzz_axis": "along ⟨100⟩", "isotope": "69Ga", "quadrupole_coupling_size_MHz": 0.061, "highest_NQR_line_MHz": 0.03}, "Al": {"Vzz_1e21_V_per_m2": 0.0}, "P": {"Vzz_1e21_V_per_m2": -2.2, "asymmetry": 0.0}}}, "ground_state": {"method": "r²SCAN", "program": "dft", "energy_above_hull_meV_per_atom": 3, "magnetic_order": "none"}, "notes_on_the_results": {"notes": ["Among the atoms of Ga, Vzz lies along 3 different directions.", "By Löwdin's projections, Ga's p orbital along the axis of Vzz holds 0.61 electrons, and the two across it 0.62 each on average. These counts move charge from anions to cations, so they compare only between sites with like neighbours, and to about 0.03 electron. In our tests an imbalance of under 0.2 electron followed the gradient poorly."]}, "run_times": {"this_property": ["r²SCAN single point with electric field gradients (8 atoms, 256 k-points): 5 s on 4 vCPUs (AMD EPYC).", "r²SCAN single point (8 atoms, 256 k-points): 4 s on 4 vCPUs (AMD EPYC).", "Together these used 36 vCPU-seconds."]}}